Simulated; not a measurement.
{"formula": "Ti4InBi", "space_group": "Cmmm", "property": "optical response and colour of a metal", "method": {"name": "r²SCAN", "program": "dft", "known_error": "In our tests on 21 metals, its reflectance near 633 nm missed the measured one by 4 percentage points in the median, but by 19 to 28 in copper, TiN and AuAl₂, and in an earlier test by 38 in VN."}, "notes": ["The spectrum is that of independent particles, without local fields or spin–orbit coupling. The free electrons' damping isn't calculated, but taken as 0.1 eV. The transitions between bands are smeared by 0.1 eV, and their lifetimes, which would smooth peaks and dips, are left out.", "A reflectance is a flat surface's at normal incidence, and the colour is that of its mirror reflection in daylight. They and ε are means over polarisations. The film is free-standing and has that mean ε, and the sunlight is AM1.5G. The sphere is far smaller than the wavelength, and a value for a range is a mean over photon energy.", "These are the figures of the magnetic order that is given, and can change much with that order. The plasma energy and colour can be far off if the moments are false.", "The lowest plasmon is taken as the first energy at which ε₁ rises through zero with an ε₂ under 2, or under 5 if that zero is sharp. The strongest peak of energy loss can lie far higher. Over 8 eV ε₁ often grazes zero, so the plasmon can be many eV wide, and another zero could have counted. Its energy hasn't been tested against measurement."], "caution": "The crystal's structure or ground state is in some doubt; see the notes after the results.", "values": {"unscreened_plasma_energy_of_free_electrons_eV": 2.52, "least_unscreened_plasma_energy_over_polarisations_eV": 2.4, "polarisation_of_plasmon_and_onset": "none, as they are those of the mean ε", "lowest_plasmon_eV": 16.56, "interband_onset_eV": null, "reflectance_percent": {"450 nm": 50, "550 nm": 51, "633 nm": 53, "650 nm": 53}, "permittivity_at_633_nm": {"ε1": 2.5, "ε2": 22}, "interband_ε2": {"0.5 eV": 35, "0.75 eV": 35, "1 eV": 39, "1.25 eV": 39, "1.5 eV": 27, "2 eV": 21, "3 eV": 16, "5 eV": 10}, "colour_CIELAB": {"L*": 77, "a*": 1, "b*": 2, "C*": 3}, "sunlight_absorbed_by_an_opaque_piece_percent": 45, "daylight_through_a_10_nm_film_percent": 23, "width_of_hyperbolic_range_eV": 0.0, "absorption_of_a_small_sphere_in_water_um2_per_um3": {"400 to 700 nm": 13, "700 to 1350 nm": 4.4}, "mean_interband_ε2_from_800_to_2500_nm": 36}, "structure": {"cell": {"a": 4.989, "b": 9.339, "c": 4.883}, "sites": [["Ti", "4i", 0, 0.3244, 0], ["Ti", "4j", 0, 0.1719, 0.5], ["In", "2a", 0, 0, 0], ["Bi", "2c", 0.5, 0, 0.5]], "relaxed_in": "r²SCAN", "starting_structure": "a calculated one from the Open Quantum Materials Database"}, "ground_state": {"method": "r²SCAN", "program": "dft", "energy_above_hull_meV_per_atom": 57, "magnetic_order": "antiferromagnetic", "kind_of_order_is_decided_in_this_method": false}, "notes_on_the_results": {"notes": ["The free electrons' plasma energy is 2.52 eV (2.6 along a, 2.4 along b and 2.5 along c). The mean ε₁ first rises through zero at 0.39 eV, but with an ε₂ of 48 that is too damped to count as a plasmon. The lowest zero that is sharp, or has little loss, is the plasmon at 16.56 eV.", "Up to 8 eV, the mean ε₂ of the transitions between bands has a local peak of 41 at 1.1 eV. It is already over 1 at 0.3 eV, the lowest energy that is looked at, so no onset is given. A clear window, in which it stays under 1 just above the plasmon, is looked for only where the plasmon lies under 5 eV.", "At 633 nm, depending on the polarisation, it reflects 55% along a, 48% along b and 56% along c, a contrast of 9 points by the unrounded values.", "The absorption of a small sphere of it in water has no strong, clear peak between 0.5 and 5 eV, but rises to 52 μm² per μm³ by 5 eV. The sphere's plasmon needs ε₁ near −3.5 and a small ε₂.", "From 2.02 eV to 2.52 eV, ε₁ is negative for one polarisation and positive for another, and that is the widest of several such stretches. But to count as hyperbolic it has to be larger in size than ε₂ in both, and no such range is 0.05 eV wide. Within that stretch it comes nearest at 2.40 eV, where ε is 1.6 + 15i along a, 6.1 + 18i along b and −1.8 + 19i along c.", "The remaining notes are on the crystal's structure and ground state.", "The magnetic order is undecided, since the lowest states are too close to rank with confidence. DFT often gives a metal weak moments that the real one lacks, so this one's may not be real."]}, "run_times": {"this_property": ["r²SCAN single point with independent-particle optics (6 atoms, 864 k-points, 54 empty bands, k·p interpolation between the k-points, spin-polarised): 8.4 min on 16 vCPUs (AMD EPYC)."]}}